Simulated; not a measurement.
{"formula": "GaSbS", "space_group": "Cmc2_1", "property": "orbital make-up of the electronic states", "method": {"name": "r²SCAN+rVV10, with Löwdin's projections of the states", "program": "our DFT code", "known_error": "In our tests on 61 crystals, our DFT code and VASP agreed within 0.05 eV on a centre and 1 point on a share nine times in ten, but another choice of orbitals often changes a share by 10 to 60% of itself, and typically moves a centre by 0.1 eV, or by 0.3 for an early metal's d and 0.7 for a metal's p."}, "notes": ["Our DFT code projects the states on free atoms' orbitals, made orthogonal by Löwdin's method, and our own script averages over energy, so counts and shares are approximate.", "A shell's centre is the mean energy of the middle 80% of its filled states, over all its element's atoms, and its marks are the means around their 10% and 90% points. Its count includes its share of the bonds, so a formally empty shell has one too.", "Energies are from the Fermi level, and states are counted down to −17 eV. A shell may have gaps between its marks, so its centre is a mean and needn't be a level. Weight in a distant band can pull a mark far out, and the centre too.", "Densities of states are of both spins, and are converged to about 5%, except beside narrow peaks and in dips. Those at the Fermi level are averaged over about 0.1 eV, so beside a steep edge they take in its tail.", "The rest of the states lies in shells that aren't named, such as most elements' outer s, or in no orbital, as between the atoms.", "These states are calculated without spin–orbit coupling, which would split Sb 5p."], "structure": {"cell": {"a": 3.425, "b": 14.968, "c": 5.945}, "sites": [["Ga", "4a", 0, 0.1912, 0], ["Sb", "4a", 0, 0.0158, 0.0378], ["S", "4a", 0, 0.2159, 0.6046]], "relaxed_in": "r²SCAN+rVV10", "starting_structure": "a calculated one from the Alexandria database"}, "values": {"filled_shells": {"Ga 4s": {"electrons_per_atom": 1.1, "centre_eV": -7.77, "lower_mark_eV": -14.2, "upper_mark_eV": -3.0}, "Ga 4p": {"electrons_per_atom": 1.7, "centre_eV": null, "lower_mark_eV": null, "upper_mark_eV": -2.2}, "Sb 5s": {"electrons_per_atom": 1.7, "centre_eV": -9.09, "lower_mark_eV": -11.1, "upper_mark_eV": -3.8}, "Sb 5p": {"electrons_per_atom": 3.2, "centre_eV": -2.82, "lower_mark_eV": -6.8, "upper_mark_eV": -0.9}, "S 3p": {"electrons_per_atom": 4.6, "centre_eV": -4.27, "lower_mark_eV": -7.5, "upper_mark_eV": -2.2}}, "states_at_the_fermi_level_per_eV_per_atom": 0.14, "mean_states_per_eV_per_atom_in_ranges_from_the_fermi_level": {"−1.5 to 0 eV": 0.21, "−0.3 to 0 eV": 0.14, "0 to 0.3 eV": 0.12, "0 to 1.5 eV": 0.19}, "shares_at_the_fermi_level_percent": {"Sb 5p": 77, "Sb 5s": 11, "Ga 4p": 4, "S 3p": 4, "Ga 4s": 1, "the rest": 3}, "states_at_the_fermi_level_per_eV_per_atom_of_its_element": {"Ga 4s": 0.006, "Ga 4p": 0.019, "Sb 5s": 0.047, "Sb 5p": 0.33, "S 3p": 0.015}}, "ground_state": {"method": "r²SCAN+rVV10", "program": "our DFT code", "energy_above_hull_meV_per_atom": 98, "magnetic_order": "none"}, "notes_on_the_results": {"notes": ["Part of Ga 4p lies far down, among the s bands, which pull its lower mark down to −14.4 eV, and can pull its centre too, which comes out at −6.49 eV, so neither is given as a value.", "Within 1.5 eV of the Fermi level the density of states, per eV and atom and averaged over about 0.1 eV, is highest (0.45) at the upper end of that range. Within 1.5 eV of the Fermi level it is lowest (0.11) at +0.95 eV."]}, "run_times": {"this_property": ["Our DFT code, r²SCAN+rVV10 single point with density of states (6 atoms, 726 k-points, 4,400-point k-mesh for the density of states): 50 s on 16 vCPUs (AMD EPYC)."]}}